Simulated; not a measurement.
{"material": "Au(111) on BaO-ended BaTiO₃(001) (cubic perovskite structure)", "family": "metal films on oxides and halides", "design": {"metal": "Au(111)", "substrate": "BaTiO3(001):BaO"}, "interface": "Au(111) on BaO-ended BaTiO₃(001) (cubic perovskite structure)", "metal_structure": "fcc", "model": "A clean film on a clean face, at 0 K. It is strained to a common cell with at least six of its atoms to a layer, and never to a smaller one or a multiple of that, even where the two lattices match, so it usually meets the face at many different sites. The work of adhesion is the work to part them, or twice the metal's surface energy if that is less. The contact angle follows from it by the Young–Dupré equation.", "method": "r²SCAN+rVV10 with PAW, in the DFT code. The learned potential PET-MAD searched for the face's reconstruction and the film's placing, and DFT relaxed the lowest that it found, with the ceramic's lower half held and the film's outer layers rigid. There is no dipole correction. Each material's crystal, the ceramic's surface energy and the metal's were calculated once beforehand, and aren't among this design's timed runs. The crystals are from the DFT code, and a surface energy whose method isn't given above is from the DFT code.", "check_against_measurements": {"summary": "The work of adhesion was compared with published wetting, mostly read at second hand (Harding 1970, Ogino 1973, Li 1992, Gladkikh 2015, and others). Nearly all is of liquid drops, whose works were divided by 0.78, the median ratio of the liquids' measured tensions to the calculated surface energies. On 46 pairs, changes were 0.73 J/m² off, against 0.84 for predicting none, but changes of substrate alone were no better than predicting none, and Fe, Co and Ni on silica came out about 1 J/m² too low. So the least change is supported only for a change of metal. A single contact angle, fitted to all pairs, does better, at 0.60. Pairs that reacted in the laboratory were left out, though some are allowed here, such as Ti on MgO. The angle was not scored, and the height and the barrier are unchecked. Three pairs that were found later, on Y₂O₃ and BaTiO₃, were missed by 0.4 to 0.6 J/m², and leave those figures nearly as they are. Only 16 of the listed crystals were compared, so the rest are unchecked, as are films of Sb, Bi and compounds.", "properties": {"work of adhesion": {"bar": "missed, with an error in a change of 0.73 J/m² where at most 0.45 was allowed, and 73% of signs right where 80% were needed", "least_change_taken_as_resolved": "0.8 J/m²"}}, "failed": {"a work of adhesion's change between two substrates": "an error in a change of 0.68 J/m², against a bar of 0.45 and 0.60 for predicting no change"}}, "known_limit": "The work to part is the strained film's, while the metal's surface energy is the unstrained one. The contact angle, the cap on the work of adhesion and any interface energy therefore mix the two, and may be biased where the strain changes the film's area by over 5%, as it does in this cell. The size of that bias wasn't calculated.", "warnings": ["There is no Hubbard U, and no spin unless the metal is a magnet, so electrons that pass to the oxide's cations are poorly described."], "work_of_adhesion_J_per_m2": 0.73, "work_to_part_J_per_m2": 0.73, "work_to_part_before_sides_relax_J_per_m2": 0.84, "work_to_part_by_PET_MAD_J_per_m2": 0.54, "given_back_as_sides_relax_J_per_m2": {"film": 0.01, "ceramic": 0.1}, "contact_angle_degrees": null, "metal_surface_energy_J_per_m2": 1.22, "ceramic_surface_energy_mean_of_both_faces_J_per_m2": 1.28, "first_layer_above_highest_ceramic_atom_angstrom": 3.3, "first_layer_to_nearest_ceramic_atom": {"Au–Ba": {"least_angstrom": 3.47, "mean_angstrom": 3.68, "film_atoms": 12, "film_atoms_near_the_least": 8, "near_means_within_angstrom": 0.35}, "Au–O": {"least_angstrom": 3.27, "mean_angstrom": 3.71, "film_atoms": 12, "film_atoms_near_the_least": 5, "near_means_within_angstrom": 0.35}, "Au–Ti": {"least_angstrom": 5.1, "mean_angstrom": 5.44, "film_atoms": 12, "film_atoms_near_the_least": 6, "near_means_within_angstrom": 0.35}}, "in_the_top_angstrom_of_a_cell_of_the_bare_face": "1 O and 1 Ba", "area_angstrom2": 79.3, "film_principal_strains": [-0.0287, -0.0654], "angle_as_laid_between_film_shortest_in_plane_bond_and_face_shortest_repeat_degrees": 14.0, "k_mesh": [5, 2, 1], "electron_barrier_with_HSE06_edges_eV": 2.5, "ceramic_HSE06_gap_on_its_mesh_eV": 3.24, "barrier_range_over_the_middle_atoms_eV": 0.18, "barrier_definition": "The bulk's HSE06 conduction edge, lined up on the electrostatic potential at the slab's middle atoms, less the slab's r²SCAN+rVV10 Fermi level. The range is the span of those atoms' line-ups. That span is between single sites of a thin, relaxed slab, and isn't the mean's error. In 173 test designs the innermost atoms alone moved the mean by at most about 0.25 eV.", "structure_relaxed_by_PET_MAD": {"cell_angstrom": [[3.982, 3.982, 0.0], [-7.965, 11.947, 0.0], [0.0, 0.0, 32.085]], "elements": ["Ba", "Ba", "Ba", "Ba", "Ba", "O", "O", "O", "O", "O", "Ti", "Ti", "Ti", "Ti", "Ti", "O", "O", "O", "O", "O", "O", "O", "O", "O", "O", "Ba", "Ba", "Ba", "Ba", "Ba", "O", "O", "O", "O", "O", "Ti", "Ti", "Ti", "Ti", "Ti", "O", "O", "O", "O", "O", "O", "O", "O", "O", "O", "Ba", "Ba", "Ba", "Ba", "Ba", "O", "O", "O", "O", "O", "Ti", "Ti", "Ti", "Ti", "Ti", "O", "O", "O", "O", "O", "O", "O", "O", "O", "O", "Au", "Au", "Au", "Au", "Au", "Au", "Au", "Au", "Au", "Au", "Au", "Au", "Au", "Au", "Au", "Au", "Au", "Au", "Au", "Au", "Au", "Au", "Au", "Au", "Au", "Au", "Au", "Au", "Au", "Au", "Au", "Au", "Au", "Au", "Au", "Au", "Au", "Au", "Au", "Au", "Au", "Au", "Au", "Au", "Au", "Au", "Au", "Au"], "positions_angstrom": [[-3.98, 7.946, 15.559], [-3.992, 11.933, 15.546], [-7.966, 11.934, 15.541], [0.006, 3.962, 15.544], [0.001, 7.933, 15.543], [-1.992, 5.981, 15.448], [-1.994, 9.965, 15.452], [-5.975, 9.967, 15.446], [1.989, 2.002, 15.441], [1.994, 5.98, 15.442], [-1.99, 5.939, 13.616], [-1.99, 9.922, 13.621], [-5.97, 9.92, 13.616], [-5.969, 13.905, 13.609], [1.996, 5.939, 13.61], [-0.004, 9.964, 13.546], [-3.985, 9.963, 13.544], [-3.985, 13.946, 13.541], [-0.003, 1.999, 13.537], [-0.004, 5.981, 13.542], [-1.994, 7.981, 13.547], [-1.993, 11.963, 13.547], [-5.975, 11.964, 13.542], [1.99, 3.999, 13.538], [-1.994, 3.998, 13.542], [-3.982, 7.957, 11.518], [-3.98, 11.939, 11.517], [0.002, -0.008, 11.515], [0.0, 3.977, 11.516], [-0.001, 7.96, 11.518], [-1.993, 5.977, 11.441], [-1.992, 9.959, 11.441], [-5.974, 9.958, 11.441], [1.99, 1.994, 11.44], [1.99, 5.977, 11.441], [-1.991, 5.974, 9.522], [-1.991, 9.956, 9.522], [-5.974, 9.956, 9.522], [1.991, 1.991, 9.522], [1.991, 5.974, 9.522], [-3.982, 5.974, 9.522], [-3.982, 9.956, 9.522], [-3.982, 13.938, 9.522], [0.0, 1.991, 9.522], [0.0, 5.974, 9.522], [-1.991, 7.965, 9.522], [-1.991, 11.947, 9.522], [-5.974, 11.947, 9.522], [1.991, 3.982, 9.522], [-1.991, 3.982, 9.522], [-3.973, 7.974, 7.445], [-3.973, 11.956, 7.445], [-7.955, 11.956, 7.445], [0.009, 3.991, 7.445], [0.009, 7.974, 7.445], [-2.004, 5.961, 7.501], [-2.004, 9.943, 7.501], [-5.986, 9.943, 7.501], [-5.986, 13.925, 7.501], [1.979, 5.961, 7.501], [-1.915, 6.048, 5.63], [-1.915, 10.03, 5.63], [-5.898, 10.03, 5.63], [-5.898, 14.012, 5.63], [2.067, 6.048, 5.63], [-0.102, 9.892, 5.5], [-4.084, 9.892, 5.5], [-4.084, 13.875, 5.5], [-0.102, 1.928, 5.5], [-0.102, 5.91, 5.5], [-2.054, 7.863, 5.5], [-2.054, 11.845, 5.5], [-6.037, 11.845, 5.5], [1.928, 3.88, 5.5], [-2.054, 3.88, 5.5], [2.929, 8.044, 18.971], [3.597, 5.393, 18.924], [-3.704, 14.673, 18.939], [-1.044, 14.016, 18.9], [-0.383, 11.363, 19.026], [0.28, 8.712, 18.992], [4.921, 10.033, 18.886], [5.592, 7.38, 18.898], [-1.718, 16.667, 18.884], [0.946, 16.007, 18.983], [1.609, 13.354, 18.881], [2.27, 10.702, 18.885], [3.386, 9.576, 21.596], [4.05, 6.92, 21.607], [-3.254, 16.214, 21.599], [-0.602, 15.551, 21.602], [0.066, 12.898, 21.614], [0.733, 10.238, 21.628], [1.394, 7.58, 21.616], [6.039, 8.91, 21.591], [-1.263, 18.204, 21.592], [-2.59, 13.56, 21.61], [2.055, 14.883, 21.624], [2.718, 12.229, 21.6], [3.817, 11.122, 24.218], [4.48, 8.467, 24.218], [5.144, 5.812, 24.218], [-0.166, 17.096, 24.218], [0.498, 14.441, 24.218], [1.162, 11.786, 24.218], [1.826, 9.131, 24.218], [2.489, 6.476, 24.218], [3.153, 3.821, 24.218], [-2.157, 15.104, 24.218], [-1.493, 12.45, 24.218], [-0.829, 9.795, 24.218], [2.932, 8.025, 26.585], [3.596, 5.37, 26.585], [-3.706, 14.662, 26.585], [-1.051, 13.998, 26.585], [-0.387, 11.343, 26.585], [0.277, 8.688, 26.585], [4.923, 10.016, 26.585], [5.587, 7.361, 26.585], [-1.714, 16.653, 26.585], [0.941, 15.99, 26.585], [1.604, 13.334, 26.585], [2.268, 10.68, 26.585]]}, "structure_relaxed_by_DFT": {"cell_angstrom": [[3.982, 3.982, 0.0], [-7.965, 11.947, 0.0], [0.0, 0.0, 32.085]], "elements": ["Ba", "Ba", "Ba", "Ba", "Ba", "O", "O", "O", "O", "O", "Ti", "Ti", "Ti", "Ti", "Ti", "O", "O", "O", "O", "O", "O", "O", "O", "O", "O", "Ba", "Ba", "Ba", "Ba", "Ba", "O", "O", "O", "O", "O", "Ti", "Ti", "Ti", "Ti", "Ti", "O", "O", "O", "O", "O", "O", "O", "O", "O", "O", "Ba", "Ba", "Ba", "Ba", "Ba", "O", "O", "O", "O", "O", "Ti", "Ti", "Ti", "Ti", "Ti", "O", "O", "O", "O", "O", "O", "O", "O", "O", "O", "Au", "Au", "Au", "Au", "Au", "Au", "Au", "Au", "Au", "Au", "Au", "Au", "Au", "Au", "Au", "Au", "Au", "Au", "Au", "Au", "Au", "Au", "Au", "Au", "Au", "Au", "Au", "Au", "Au", "Au", "Au", "Au", "Au", "Au", "Au", "Au", "Au", "Au", "Au", "Au", "Au", "Au", "Au", "Au", "Au", "Au", "Au", "Au"], "positions_angstrom": [[-3.976, 7.954, 15.469], [-3.973, 11.938, 15.472], [-7.956, 11.938, 15.476], [0.008, 3.973, 15.475], [0.01, 7.958, 15.47], [-1.994, 5.977, 15.424], [-1.999, 9.951, 15.426], [-5.975, 9.956, 15.424], [1.986, 1.99, 15.423], [1.983, 5.973, 15.424], [-1.971, 5.967, 13.576], [-1.974, 9.948, 13.576], [-5.955, 9.95, 13.578], [-5.955, 13.932, 13.578], [2.01, 5.966, 13.578], [-0.012, 9.956, 13.516], [-3.993, 9.956, 13.513], [-3.993, 13.939, 13.516], [-0.012, 1.991, 13.516], [-0.011, 5.974, 13.513], [-1.998, 7.965, 13.512], [-1.997, 11.947, 13.516], [-5.979, 11.947, 13.515], [1.985, 3.982, 13.515], [-1.996, 3.984, 13.516], [-3.98, 7.962, 11.497], [-3.98, 11.945, 11.497], [0.002, -0.002, 11.498], [0.003, 3.98, 11.498], [0.003, 7.963, 11.497], [-1.994, 5.972, 11.439], [-1.994, 9.954, 11.44], [-5.976, 9.954, 11.439], [1.989, 1.99, 11.438], [1.989, 5.972, 11.439], [-1.991, 5.974, 9.522], [-1.991, 9.956, 9.522], [-5.974, 9.956, 9.522], [1.991, 1.991, 9.522], [1.991, 5.974, 9.522], [-3.982, 5.974, 9.522], [-3.982, 9.956, 9.522], [-3.982, 13.938, 9.522], [0.0, 1.991, 9.522], [0.0, 5.974, 9.522], [-1.991, 7.965, 9.522], [-1.991, 11.947, 9.522], [-5.974, 11.947, 9.522], [1.991, 3.982, 9.522], [-1.991, 3.982, 9.522], [-3.973, 7.974, 7.445], [-3.973, 11.956, 7.445], [-7.955, 11.956, 7.445], [0.009, 3.991, 7.445], [0.009, 7.974, 7.445], [-2.004, 5.961, 7.501], [-2.004, 9.943, 7.501], [-5.986, 9.943, 7.501], [-5.986, 13.925, 7.501], [1.979, 5.961, 7.501], [-1.915, 6.048, 5.63], [-1.915, 10.03, 5.63], [-5.898, 10.03, 5.63], [-5.898, 14.012, 5.63], [2.067, 6.048, 5.63], [-0.102, 9.892, 5.5], [-4.084, 9.892, 5.5], [-4.084, 13.875, 5.5], [-0.102, 1.928, 5.5], [-0.102, 5.91, 5.5], [-2.054, 7.863, 5.5], [-2.054, 11.845, 5.5], [-6.037, 11.845, 5.5], [1.928, 3.88, 5.5], [-2.054, 3.88, 5.5], [2.946, 8.074, 18.848], [3.613, 5.418, 18.806], [-3.685, 14.703, 18.832], [-1.031, 14.04, 18.697], [-0.364, 11.392, 18.875], [0.286, 8.732, 18.864], [4.939, 10.06, 18.715], [5.607, 7.406, 18.775], [-1.697, 16.695, 18.748], [0.959, 16.027, 18.855], [1.626, 13.381, 18.632], [2.283, 10.723, 18.666], [3.422, 9.605, 21.417], [4.086, 6.946, 21.439], [-3.214, 16.238, 21.434], [-0.563, 15.572, 21.43], [0.106, 12.924, 21.417], [0.772, 10.265, 21.432], [1.428, 7.606, 21.436], [6.075, 8.937, 21.42], [-1.225, 18.227, 21.428], [-2.546, 13.582, 21.428], [2.094, 14.904, 21.431], [2.752, 12.254, 21.415], [3.789, 11.094, 23.959], [4.453, 8.439, 23.959], [5.117, 5.784, 23.959], [-0.193, 17.068, 23.959], [0.471, 14.413, 23.959], [1.134, 11.758, 23.959], [1.798, 9.103, 23.959], [2.462, 6.448, 23.959], [3.126, 3.793, 23.959], [-2.184, 15.077, 23.959], [-1.52, 12.422, 23.959], [-0.857, 9.767, 23.959], [2.904, 7.997, 26.326], [3.568, 5.342, 26.326], [-3.733, 14.634, 26.326], [-1.078, 13.971, 26.326], [-0.414, 11.316, 26.326], [0.25, 8.661, 26.326], [4.896, 9.988, 26.326], [5.559, 7.333, 26.326], [-1.742, 16.626, 26.326], [0.913, 15.962, 26.326], [1.577, 13.307, 26.326], [2.241, 10.652, 26.326]]}, "notes_on_the_results": {"why_null": "Values of contact_angle_degrees that aren't known to be sound are left out."}, "run_times": ["search of a film's placings with PET-MAD (123 atoms): 147 s on 16 vCPUs (AMD EPYC).", "r²SCAN+rVV10 relaxation of a slab, 5 runs (48 to 123 atoms): 58 to 420 s each on 16 vCPUs (AMD EPYC, Intel Xeon).", "r²SCAN+rVV10 relaxation of a joined cell (123 atoms): 411 s on 16 vCPUs (AMD EPYC).", "r²SCAN+rVV10 relaxation of a bare slab, 2 runs (75 atoms): 146 to 149 s each on 16 vCPUs (AMD EPYC, Intel Xeon).", "r²SCAN+rVV10 relaxation of a bare film in the DFT code, 2 runs (48 atoms): 105 to 200 s each on 16 vCPUs (AMD EPYC, Intel Xeon).", "r²SCAN+rVV10 single point of a crystal (5 atoms): 4 s on 16 vCPUs (Intel Xeon).", "HSE06 single point of a crystal (5 atoms): 20 s on 16 vCPUs (Intel Xeon).", "r²SCAN+rVV10 single point of a joined cell (123 atoms): 130 s on 16 vCPUs (AMD EPYC)."]}